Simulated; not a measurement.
{"series": "The resistance of the Σ17 (410)[001] symmetric tilt boundary in cubic conductors", "what_changes": "the conductor, and with it any crystal structure and the boundary's lowest form, such as which element lies on its plane", "about": "These values are gathered from the members' own records, and the series may have further members that aren't given here. A pair of members is compared in the methods that have both. The methods disagree on it if two put it in opposite orders, each by more than any stated margin, and it's otherwise too close to tell if one is within that margin. Signs are counted likewise. A percentage is null where the mean size is within the margin. Agreement between methods doesn't show that they're right.", "quantities": [{"quantity": "the specific resistance at 300 K, in fΩ m²", "methods_and_checks": [{"for": ["Cu (fcc)", "Ag (fcc)", "Al (fcc)", "Mo (bcc)", "Nb (bcc)", "Rh (fcc)"], "about": "Landauer transmission from plane-wave DFT, in r²SCAN, PBEsol and LAK (the meta-GGA of Lebeda, Aschebrock and Kümmel), across one flat, ordered boundary that r²SCAN relaxed from potentials' proposals. The resistance leaves out the perfect crystals' ballistic one. This method missed its lab check. As a share of what measured polycrystals show for each boundary crossed, which is itself uncertain by up to twofold, the median resistance of clean coincidence boundaries was about 90% in Al, 20% in Cu and 20% in Ni. Against less certain measurements it was about 50% in Au and 80% in Mo. Aluminium's coherent twin resisted 9 times as much as in its one measurement, in each of two programs. Earlier studies by this method missed too, as real boundaries in bulk metals resisted more than the calculated ones."}, {"for": ["Al3Sc (L12)", "CoSi2 (fluorite)", "NiAl (CsCl type)", "NiSi2 (fluorite)", "RhAl (CsCl type)", "TiC (rock salt)", "TiN (rock salt)"], "about": "Landauer transmission from plane-wave DFT, in r²SCAN, PBEsol and LAK (the meta-GGA of Lebeda, Aschebrock and Kümmel), across one flat, ordered boundary that r²SCAN relaxed from potentials' proposals. The resistance leaves out the perfect crystals' ballistic one. We found no usable measurement of the resistance of a boundary or fault in such a compound. On elemental metals' clean boundaries this method missed its lab check, as in earlier studies, since real polycrystals resisted up to several times as much."}, {"for": ["Au (fcc)", "Ir (fcc)", "Ta (bcc)", "W (bcc)"], "about": "Landauer transmission from plane-wave DFT, in r²SCAN, PBEsol, LAK (the meta-GGA of Lebeda, Aschebrock and Kümmel) and PBEsol+SOC (with spin–orbit coupling), across one flat, ordered boundary that r²SCAN relaxed from potentials' proposals. The resistance leaves out the perfect crystals' ballistic one. This method missed its lab check. As a share of what measured polycrystals show for each boundary crossed, which is itself uncertain by up to twofold, the median resistance of clean coincidence boundaries was about 90% in Al, 20% in Cu and 20% in Ni. Against less certain measurements it was about 50% in Au and 80% in Mo. Aluminium's coherent twin resisted 9 times as much as in its one measurement, in each of two programs. Earlier studies by this method missed too, as real boundaries in bulk metals resisted more than the calculated ones."}, {"for": ["Co (fcc)", "Ni (fcc)"], "about": "The resistance leaves out the perfect crystals' ballistic one. In a magnet each spin's resistance is found alone, and the two are combined in parallel. This method missed its lab check. As a share of what measured polycrystals show for each boundary crossed, which is itself uncertain by up to twofold, the median resistance of clean coincidence boundaries was about 90% in Al, 20% in Cu and 20% in Ni. Against less certain measurements it was about 50% in Au and 80% in Mo. Aluminium's coherent twin resisted 9 times as much as in its one measurement, in each of two programs. Earlier studies by this method missed too, as real boundaries in bulk metals resisted more than the calculated ones."}, {"for": ["CoAl (CsCl type)"], "about": "The resistance leaves out the perfect crystals' ballistic one. We found no usable measurement of the resistance of a boundary or fault in such a compound. On elemental metals' clean boundaries this method missed its lab check, as in earlier studies, since real polycrystals resisted up to several times as much."}, {"for": ["HfN (rock salt)", "TaC (rock salt)"], "about": "Landauer transmission from plane-wave DFT, in r²SCAN, PBEsol, LAK (the meta-GGA of Lebeda, Aschebrock and Kümmel) and PBEsol+SOC (with spin–orbit coupling), across one flat, ordered boundary that r²SCAN relaxed from potentials' proposals. The resistance leaves out the perfect crystals' ballistic one. We found no usable measurement of the resistance of a boundary or fault in such a compound. On elemental metals' clean boundaries this method missed its lab check, as in earlier studies, since real polycrystals resisted up to several times as much."}, {"for": ["Pd (fcc)", "V (bcc)"], "about": "The resistance leaves out the perfect crystals' ballistic one. This method missed its lab check. As a share of what measured polycrystals show for each boundary crossed, which is itself uncertain by up to twofold, the median resistance of clean coincidence boundaries was about 90% in Al, 20% in Cu and 20% in Ni. Against less certain measurements it was about 50% in Au and 80% in Mo. Aluminium's coherent twin resisted 9 times as much as in its one measurement, in each of two programs. Earlier studies by this method missed too, as real boundaries in bulk metals resisted more than the calculated ones."}, {"for": ["Pt (fcc)"], "about": "The resistance leaves out the perfect crystals' ballistic one. This method missed its lab check. As a share of what measured polycrystals show for each boundary crossed, which is itself uncertain by up to twofold, the median resistance of clean coincidence boundaries was about 90% in Al, 20% in Cu and 20% in Ni. Against less certain measurements it was about 50% in Au and 80% in Mo. Aluminium's coherent twin resisted 9 times as much as in its one measurement, in each of two programs. Earlier studies by this method missed too, as real boundaries in bulk metals resisted more than the calculated ones."}, {"for": ["RuAl (CsCl type)", "ZrN (rock salt)"], "about": "Landauer transmission from plane-wave DFT, in r²SCAN, PBEsol and LDA, across one flat, ordered boundary that r²SCAN relaxed from potentials' proposals. The resistance leaves out the perfect crystals' ballistic one. We found no usable measurement of the resistance of a boundary or fault in such a compound. On elemental metals' clean boundaries this method missed its lab check, as in earlier studies, since real polycrystals resisted up to several times as much."}], "members": [{"member": "Cu (fcc)", "r²SCAN": 0.127, "PBEsol": 0.126, "LAK": 0.132}, {"member": "Ag (fcc)", "r²SCAN": 0.125, "PBEsol": 0.135, "LAK": 0.12}, {"member": "Al (fcc)", "r²SCAN": 0.323, "PBEsol": 0.293, "LAK": 0.33}, {"member": "Al3Sc (L12)", "r²SCAN": 1.89, "PBEsol": 1.84, "LAK": 1.89}, {"member": "Au (fcc)", "r²SCAN": 0.196, "PBEsol": 0.213, "LAK": 0.18, "PBEsol+SOC": 0.241}, {"member": "Co (fcc)"}, {"member": "CoAl (CsCl type)"}, {"member": "CoSi2 (fluorite)", "note": "Few or none of the search's random starts led straight to this form, so a lower one may well exist.", "r²SCAN": 1.75, "PBEsol": 1.68, "LAK": 1.82}, {"member": "HfN (rock salt)", "note": "In the transmission's longer slab r²SCAN leaves a force of 0.31 eV/Å on a relaxed atom.", "r²SCAN": 1.61, "PBEsol": 1.5, "LAK": 1.66, "PBEsol+SOC": 1.52}, {"member": "Ir (fcc)", "note": "In the transmission's longer slab r²SCAN leaves a force of 0.15 eV/Å on a relaxed atom.", "r²SCAN": 0.623, "PBEsol": 0.611, "LAK": 0.655, "PBEsol+SOC": 0.659}, {"member": "Mo (bcc)", "r²SCAN": 0.816, "PBEsol": 0.773, "LAK": 0.869}, {"member": "Nb (bcc)", "note": "The bicrystal in which it was searched was distorted even in its grains' middles, so thicker grains may have another form.", "r²SCAN": 0.537, "PBEsol": 0.517, "LAK": 0.561}, {"member": "Ni (fcc)"}, {"member": "NiAl (CsCl type)", "r²SCAN": 0.607, "PBEsol": 0.587, "LAK": 0.635}, {"member": "NiSi2 (fluorite)", "note": "Few or none of the search's random starts led straight to this form, so a lower one may well exist. In the transmission's longer slab r²SCAN leaves a force of 0.10 eV/Å on a relaxed atom.", "r²SCAN": 3.56, "PBEsol": 3.02, "LAK": 3.82}, {"member": "Pd (fcc)"}, {"member": "Pt (fcc)"}, {"member": "Rh (fcc)", "note": "In the transmission's longer slab r²SCAN leaves a force of 0.12 eV/Å on a relaxed atom.", "r²SCAN": 0.406, "PBEsol": 0.414, "LAK": 0.393}, {"member": "RhAl (CsCl type)", "r²SCAN": 1.85, "PBEsol": 1.74, "LAK": 2.14}, {"member": "RuAl (CsCl type)", "note": "Few or none of the search's random starts led straight to this form, so a lower one may well exist. In LDA: the program warned of lost moment. In LDA: the program warned of changed spin.", "r²SCAN": 1.05, "PBEsol": 1.01, "LDA": 1.0}, {"member": "Ta (bcc)", "r²SCAN": 0.619, "PBEsol": 0.581, "LAK": 0.677, "PBEsol+SOC": 0.592}, {"member": "TaC (rock salt)", "note": "In the transmission's longer slab r²SCAN leaves a force of 0.38 eV/Å on a relaxed atom.", "r²SCAN": 3.99, "PBEsol": 3.8, "LAK": 4.04, "PBEsol+SOC": 3.98}, {"member": "TiC (rock salt)", "note": "In the transmission's longer slab r²SCAN leaves a force of 0.12 eV/Å on a relaxed atom.", "r²SCAN": 14.6, "PBEsol": 14.0, "LAK": 14.3}, {"member": "TiN (rock salt)", "note": "In the transmission's longer slab r²SCAN leaves a force of 0.22 eV/Å on a relaxed atom.", "r²SCAN": 2.72, "PBEsol": 2.61, "LAK": 2.76}, {"member": "V (bcc)"}, {"member": "W (bcc)", "r²SCAN": 1.1, "PBEsol": 1.03, "LAK": 1.28, "PBEsol+SOC": 1.22}, {"member": "ZrN (rock salt)", "note": "In r²SCAN and PBEsol: the program warned of uncompensated moments. In PBEsol and LDA: the program warned of lost moment. In the transmission's longer slab r²SCAN leaves a force of 0.22 eV/Å on a relaxed atom.", "r²SCAN": 1.24, "PBEsol": 1.2, "LDA": 1.19}]}]}